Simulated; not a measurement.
{"formula": "MgP2O6", "space_group": "C2/c", "property": "point defect", "of": {"defect": "interstitial H"}, "method": {"name": "HSE06 supercell at one k-point, with the atoms held where r²SCAN left them after a search in PBEsol, and corrected for its size", "program": "VASP 6.6.1, with our DFT code for the band gap and the permittivities, and pydefect 0.10.1 for the correction", "known_error": "Hydrogen's levels were 0.09 eV from measured ones on average in eight semiconductors, though in wide gaps it came out deep where a shallow state is also seen."}, "notes": ["Charges from +1 to −1 were calculated, in a supercell of 108 atoms whose images lie 10.0 Å apart. There, at one mean-value k-point, away from Γ, VASP relaxed eleven defect structures with PBEsol, and then, with r²SCAN, the best at each charge that the defect held. A relaxation stops, often at its first step in the second functional, once it is predicted to gain under 4 meV more in the first or 8 meV in the second, and that gain is counted. One that runs out of steps may have up to 50 meV left. The size correction (after Kumagai and Oba) uses a static permittivity of 4.6 to 6.0 by axis.", "Only its likeliest places were calculated, so a lower one may have been missed. Only the nearest neighbours are listed, so longer bonds may be left out.", "The remaining notes are on the crystal's structure and ground state.", "The gap in r²SCAN is typically 20 to 30% too narrow, by our tests."], "caution": "Some of these results are doubtful; see the notes after them.", "values": {"host_band_gap_eV": 7.74, "stable_charges": [1, -1], "transition_levels": [{"charges": "+1/-1", "above_valence_band_eV": 4.6, "below_conduction_band_eV": 3.14}]}, "structure": {"cell": {"a": 11.749, "b": 8.261, "c": 9.982, "beta": 119.04}, "sites": [["Mg", "4c", 0.25, 0.25, 0], ["Mg", "4e", 0, 0.5526, 0.25], ["P", "8f", 0.0088, 0.2383, 0.4768], ["P", "8f", 0.1972, 0.0096, 0.6967], ["O", "8f", 0.0289, 0.3809, 0.4033], ["O", "8f", 0.0493, 0.2588, 0.9185], ["O", "8f", 0.0759, 0.1072, 0.1517], ["O", "8f", 0.1444, 0.146, 0.5665], ["O", "8f", 0.2016, 0.4191, 0.8246], ["O", "8f", 0.2333, 0.0795, 0.8474]], "relaxed_in": "r²SCAN", "starting_structure": "a calculated one from the Materials Project"}, "ground_state": {"method": "r²SCAN", "program": "our DFT code", "energy_above_hull_meV_per_atom": 0, "magnetic_order": "none"}, "notes_on_the_results": {"notes": ["VASP then ran HSE06 on three of the defect's structures and on the perfect cell, with the atoms held. Those are the states that were stable in r²SCAN or might become so, and the hybrid hasn't tested any other charge. The valence-band top is the perfect cell's highest level, moved by r²SCAN's step from its k-point to the true top, and the gap of 7.7 eV is HSE06's by our DFT code.", "As the Fermi level rises through the gap, the defect's charge goes from +1 to −1. (+1/−1) lies 4.60 eV above the valence-band top and 3.14 eV below the conduction-band bottom. It takes more than one electron at once (negative U), and there the charge 0 lies 1.23 eV higher.", "Counting from the valence-band top, the study from r²SCAN's energies, in the same gap, has (+1/−1) at 4.49 eV.", "At a charge of +1, it has 1 O at 1.10 Å. At a charge of −1, it has 1 P at 1.39 Å, and one P atom has moved 0.9 Å towards it.", "HSE06 often makes so wide a gap too narrow, by a few tenths of an eV or, in the widest, by over 2 eV, so levels may lie further from one edge or both than is given, and one just inside the true gap may be missed.", "Another form of this crystal is 2 meV per atom lower, so this one may be unstable to a distortion that this supercell can't hold."]}, "run_times": {"this_property": ["Our DFT code, r²SCAN single point (36 atoms, 30 k-points): 37 s on 4 vCPUs (AMD EPYC).", "Our DFT code, HSE06 single point with band energies (36 atoms, 16 k-points, bands at 1 k-point): 1.8 min on 16 vCPUs (AMD EPYC).", "Our DFT code, r²SCAN single point with band energies (36 atoms, 48 k-points, bands at 4 k-points): 10 s on 16 vCPUs (AMD EPYC).", "Our DFT code, r²SCAN DFPT Γ-point phonons, permittivity and Born charges with their ground state (36 atoms, 30 k-points, further k-points of its own for the field's response): 94 s on 16 vCPUs (AMD EPYC).", "pydefect, finite-size charge corrections, 13 runs: 2 to 3 s each on 4 vCPUs, summing to 29 s.", "Its runs, timed or not, include those on the perfect crystal, and the semilocal search for the defect's structures."]}}